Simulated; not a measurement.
{"formula": "SrCu4BiP2", "space_group": "P4/mmm", "property": "electric field gradients and quadrupole couplings", "method": {"name": "r²SCAN", "program": "dft", "known_error": "In our tests on 74 crystals, 83 quadrupole couplings of various elements lay typically 10% from the measured ones, and within 25% four times in five, though small ones can be far off."}, "notes": ["The gradients are for atoms at rest. Vzz is the tensor's principal value of largest size. A coupling is the size of eQVzz/h, for the isotope's tabulated quadrupole moment Q (Stone, IAEA, INDC(NDS)-0833, 2021, and for Bi arXiv:2503.19488). The gradients are calculated with harder PAW data than usual, which can change the gradients at elements other than Bi by about a tenth.", "Spin–orbit coupling is left out, which can move the gradients at and beside Bi. In our tests it moved some heavy elements' by next to nothing, and Bi's in Bi₂Se₃ by over half."], "caution": "Some of these results are doubtful; see the notes after them.", "structure": {"cell": {"a": 3.949, "c": 9.474}, "sites": [["Sr", "1a", 0, 0, 0], ["Cu", "4i", 0, 0.5, 0.2897], ["Bi", "1b", 0, 0, 0.5], ["P", "2h", 0.5, 0.5, 0.1718]], "relaxed_in": "r²SCAN", "starting_structure": "a calculated one from the Alexandria database"}, "values": {"sites": {"Sr": {"Vzz_1e21_V_per_m2": -0.63, "asymmetry": 0.0, "isotope": "87Sr", "quadrupole_coupling_size_MHz": 4.66, "highest_NQR_line_MHz": 0.777}, "Cu": {"Vzz_1e21_V_per_m2": -4.22, "asymmetry": 0.04, "isotope": "63Cu", "quadrupole_coupling_size_MHz": 22.5, "highest_NQR_line_MHz": 11.2}, "Bi": {"Vzz_1e21_V_per_m2": -24.4, "asymmetry": 0.0, "Vzz_axis": "along c", "isotope": "209Bi", "quadrupole_coupling_size_MHz": 249, "highest_NQR_line_MHz": 41.4}, "P": {"Vzz_1e21_V_per_m2": 3.53, "asymmetry": 0.0}}}, "ground_state": {"method": "r²SCAN", "program": "dft", "energy_above_hull_meV_per_atom": 83, "magnetic_order": "none"}, "notes_on_the_results": {"notes": ["At Bi, a coarser mesh of k-points changes the gradient by 6%.", "By Löwdin's projections, Bi's p orbital along the axis of Vzz holds 1.34 electrons, and the two across it 1.20 each on average. These counts move charge from anions to cations, so they compare only between sites with like neighbours, and to about 0.03 electron. In our tests an imbalance of under 0.2 electron followed the gradient poorly.", "At Sr, Cu and P, a coarser mesh of k-points may change the gradient by up to a quarter, or by 0.04 × 10²¹ V/m² where it is small."]}, "run_times": {"this_property": ["r²SCAN single point with electric field gradients (8 atoms, 2,700 k-points, 800 eV cutoff): 29 s on 16 vCPUs (AMD EPYC).", "r²SCAN single point with electric field gradients (8 atoms, 1,280 k-points, 800 eV cutoff): 42 s on 4 vCPUs (AMD EPYC).", "r²SCAN single point (8 atoms, 588 k-points): 36 s on 4 vCPUs (Intel Xeon).", "Together these used 13 vCPU-minutes."]}}